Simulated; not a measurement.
{"formula": "CuMnRuO6", "space_group": "C2/c", "property": "plasma frequency and Fermi velocity", "method": {"name": "r²SCAN+U (U = 3 eV on Cu and 1.7 eV on Mn)", "program": "The DFT code and BoltzTraP2 26.3.1", "known_error": "In our tests on 28 metals, its plasma frequencies missed the measured ones by 13% in the median and were mostly too high, most of all in the magnets Fe and FeSn, at 1.7 and 2.6 times the measured."}, "notes": ["BoltzTraP2 interpolated the bands from 442 irreducible k-points. The sums over the Fermi surface are at 300 K, without spin–orbit coupling. The plasma frequency is Drude's, unscreened. All electrons are taken to have one mean free path λ, which isn't calculated. Correlations that make electrons heavier are left out.", "These figures depend on the U, and this method can leave a real Mott insulator metallic.", "These are the figures of the magnetic order that is given, and can change much with that order.", "The remaining notes are on the crystal's structure and ground state.", "r²SCAN+U can choose the wrong magnetic order, or give one to a crystal that really has none.", "With a U, an order of the d orbitals can distort a crystal far more than it really does."], "caution": "Some of these results are doubtful; see the notes after them.", "structure": {"cell": {"a": 4.84, "b": 8.704, "c": 8.725, "beta": 90.97}, "sites": [["Cu", "4a", 0, 0, 0], ["Mn", "4e", 0, 0.3563, 0.25], ["Ru", "4e", 0, 0.6828, 0.25], ["O", "8f", 0.1532, 0.4839, 0.8684], ["O", "8f", 0.1808, 0.1563, 0.87], ["O", "8f", 0.1806, 0.2023, 0.3642]], "relaxed_in": "r²SCAN+U (U = 3 eV on Cu and 1.7 eV on Mn)", "starting_structure": "a calculated one from the Alexandria database"}, "values": {"plasma_frequency_eV": 0.4, "rms_fermi_velocity_1e5_m_per_s": 0.84, "resistivity_times_mean_free_path_1e-16_ohm_m2": 288, "lowest_plasma_frequency_eV": 0.21, "highest_plasma_frequency_eV": 0.59, "resistivity_times_mean_free_path_along_best_axis_1e-16_ohm_m2": 141, "resistivity_times_mean_free_path_along_worst_axis_1e-16_ohm_m2": 807}, "ground_state": {"method": "r²SCAN+U", "program": "dft", "energy_above_hull_meV_per_atom": 67, "magnetic_order": "antiferromagnetic", "kind_of_order_is_decided_in_this_method": false}, "notes_on_the_results": {"notes": ["The plasma frequency is 0.59 eV at 19° from a, 0.28 at 19° from the normal to the ab plane and 0.21 along b, with a root mean square of 0.40. On their own k-mesh, these sums have 0.088 states per eV and atom at the Fermi level.", "The resistivity times λ is 141 × 10⁻¹⁶ Ω m² at 18° from a, 479 at 18° from the normal to the ab plane and 807 along b, with a harmonic mean of 288.", "In this method it has few carriers, whose number rests on a slight overlap of the bands, so these figures are only rough.", "The remaining notes are on the crystal's structure and ground state.", "The crystal's relaxation began in space group P-31c with 18 atoms in the primitive cell, and didn't keep that symmetry.", "The magnetic order is undecided, since the lowest states are too close to rank with confidence.", "The crystal comes out as a metal with its U, which suits insulators: a U favours moments, and an order of charges or orbitals that would open a gap can be missed.", "The ground state leaves out spin–orbit coupling, which is strong on Ru, and can change or remove the moments, and with them the order and any gap."]}, "run_times": {"this_property": ["r²SCAN+U single point with band energies, 6 runs (36 atoms, 224 k-points, spin-polarised): from 73 s (bands at 66 k-points) to 4.0 min (bands at 320 k-points) on 16 vCPUs (AMD EPYC), summing to 16 min.", "BoltzTraP2, band interpolation and Boltzmann transport, 3 runs (36 atoms, 12 bands): from 5 s (66 irreducible k-points) to 6 s (442 irreducible k-points) on 4 vCPUs (AMD EPYC), summing to 16 s.", "Together these used 4.3 vCPU-hours."]}}